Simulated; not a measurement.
{"formula": "Cu2Ga2Se3S", "space_group": "C2", "property": "elastic stiffness", "method": {"name": "r²SCAN, from the stresses under strains of about 1% with the atoms relaxed, at 0 K", "program": "dft", "known_error": "In our tests of r²SCAN on semiconductors and insulators without moments, the bulk modulus was typically 6% from the measured one (167 crystals), and the shear modulus 4%, mostly too high (57)."}, "notes": ["The constants are the independent ones, in Voigt's notation, with x along a and y in the plane of a and b.", "The first three moduli are a polycrystal's, as Hill's means of Reuss's and Voigt's bounds, and they give the sound speeds and the Debye temperature. The hydrostatic bulk modulus is a single crystal's, in the limit of zero pressure. The minimum conductivity is Cahill's estimate of what vibrations alone would carry in the same solid fully disordered, at high temperature, and isn't the crystal's.", "An elastically stable crystal can still have unstable vibrations.", "The remaining notes are on the crystal's structure and ground state.", "r²SCAN puts Cu's and Ag's filled d levels too high, so such a compound's gap is typically 0.6 to 1.1 eV too narrow, and can close."], "structure": {"cell": {"a": 12.236, "b": 5.542, "c": 5.526, "beta": 116.52}, "sites": [["Cu", "4c", 0.1178, 0, 0.8518], ["Ga", "4c", 0.1232, 0.4804, 0.3787], ["Se", "2a", 0, 0.7396, 0], ["Se", "4c", 0.2502, 0.735, 0.7567], ["S", "2b", 0, 0.241, 0.5]], "relaxed_in": "r²SCAN", "starting_structure": "a calculated one from the Open Quantum Materials Database"}, "values": {"bulk_modulus_GPa": 73.3, "shear_modulus_GPa": 33.8, "young_modulus_GPa": 88.0, "poisson_ratio": 0.3, "elastically_stable": true, "elastic_constants_GPa": {"C11": 117, "C12": 59.3, "C13": 43.3, "C22": 101, "C23": 59.1, "C33": 118, "C44": 45.6, "C55": 30.0, "C66": 47.8, "C15": -11.6, "C25": 0.7, "C35": 12.3, "C46": -0.4}, "density_g_per_cm3": 5.3, "hydrostatic_bulk_modulus_GPa": 73.3, "bulk_modulus_bounds_GPa": [73.3, 73.3], "shear_modulus_bounds_GPa": [31.4, 36.3], "universal_anisotropy_index": 0.79, "bulk_over_shear_modulus": 2.17, "young_moduli_along_x_y_z_GPa": [75.5, 57.7, 76.2], "linear_compressibilities_along_x_y_z_per_TPa": [4.5, 4.57, 4.57], "longitudinal_sound_speed_km_per_s": 4.73, "transverse_sound_speed_km_per_s": 2.53, "mean_sound_speed_km_per_s": 2.82, "debye_temperature_K": 305, "minimum_lattice_thermal_conductivity_W_per_m_K": 0.72}, "ground_state": {"method": "r²SCAN", "program": "dft", "energy_above_hull_meV_per_atom": 4, "magnetic_order": "none"}, "run_times": {"this_property": ["r²SCAN relaxation in a fixed cell for the elastic constants, 8 runs (8 atoms, 320 k-points): from 32 s to 3.0 min (both of those: 5 steps) on 16 vCPUs, summing to 13 min."]}}